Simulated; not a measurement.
{"material": "amorphous Hf₃₀La₃₀Al₂₁Si₁₉ oxide", "family": "amorphous high-κ oxides", "design": {"base": "Al", "second": "Si", "second_percent": 19, "third": "Hf", "third_percent": 30, "fourth": "La", "fourth_percent": 30, "nitrogen": 0}, "nominal_atomic_percent": {"Al": 7.65, "Hf": 10.93, "La": 10.93, "O": 63.57, "Si": 6.92}, "method": "The learned potential PET-MAD-S 1.6 cooled 6 melts of about 101 atoms (starting temperature 4300 to 4400 K) at 95 to 97 K/ps, with its pressure corrected to DFT's, to 45% of their starting temperature, and then to 300 K in a few ps. r²SCAN+rVV10 then relaxed each glass's atoms and volume at 0 K. Springs kept the hot anions from pairing. So fast a quench leaves more disorder than a real glass has, and the composition may really crystallise or unmix. VASP then calculated the cells in r²SCAN+rVV10 at one k-point, without spin. A cell counts as relaxed if no force is over 0.15 eV/Å. A learned potential proposes how the ions follow a strain or a field, and directions in which it slides are pinned. That can leave one cell's modulus a fifth too high. The moduli are Voigt's averages, an upper bound. Neighbours are counted within 1.32 times the cation's usual distance to its three nearest anions, and their means are over the cations. The mean bond length averages each kind of bond's median. The formation energy is from the elements' crystals and molecules, whose runs had their own cutoff and k-meshes, with no correction. The electrons' responses are plain r²SCAN's. The spectrum is of independent electrons on a finer mesh, with the empty bands raised by HSE06's shift. Tauc's line is fitted where α is 30,000 to 200,000 per cm, and no gap is given where it ends well below the cells' lowest transitions. The index is at 633 nm, from ε∞ in a finite field, with that spectrum's dispersion.", "check_against_measurements": {"summary": "Against measurements on dense films and bulk glasses of oxides and oxynitrides, this method's mean error, and its root-mean-square error in a change, were: density 1% low and 5% (45 cases); Young's modulus 18% low and 21% (29 cases); index 1% high and 3% (34 cases); dielectric constant κ 3% low and 37% (76 cases); Tauc gap 13% low and 23% (31 cases, and 1 with no value). Over amorphous materials of all sorts, they were 1% high and 2% for 50 bond lengths, and 1% high and 13% for 53 coordination numbers. No formation energy or thermal conductivity was compared.", "properties": {"density": {"bar": "met", "least_change_taken_as_resolved": "12%"}, "Young's modulus": {"bar": "missed, with an error in a change of 21% (23% among films), against a bar of 11% and 64% for predicting no change", "least_change_taken_as_resolved": "26%"}, "refractive index": {"bar": "missed, with an error in a change of 4.1% among films, against a bar of 3.5% and 19% for predicting no change", "least_change_taken_as_resolved": "7%"}, "dielectric constant κ": {"bar": "missed, with an error in a change of 37% (45% among films), against a bar of 15% and 90% for predicting no change", "least_change_taken_as_resolved": "57%"}, "Tauc gap": {"bar": "missed, with an error in a change of 23%, against a bar of 9% and 39% for predicting no change", "least_change_taken_as_resolved": "26%"}, "mean bond length": {"bar": "missed, with an error in a change of 2.7% among films, against a bar of 2% and 22% for predicting no change", "least_change_taken_as_resolved": "4%"}, "mean coordination number": {"bar": "missed, with an error in a change of 13% (15% among films), against a bar of 10% and 69% for predicting no change", "least_change_taken_as_resolved": "17%"}}}, "known_limit": "In the comparison with measurements, five of nine films with much La or Zr had a calculated κ of 1.6 to 1.8 times the measured one, though two of LaLuO₃ had a third too little. So a rise in κ that comes from adding either may not be real.", "density_g_per_cm3": {"mean": 5.997, "standard_error": 0.087, "cells": 6}, "youngs_modulus_gpa": {"mean": 105.153, "standard_error": 5.022, "cells": 6}, "refractive_index": {"mean": 1.899, "standard_error": 0.014, "cells": 4}, "static_dielectric_constant": {"mean": 15.453, "standard_error": 0.616, "cells": 4}, "tauc_gap_ev": {"mean": 5.879, "standard_error": 0.028, "cells": 4}, "mean_coordination": {"mean": 5.727, "standard_error": 0.093, "cells": 6}, "mean_bond_length_angstrom": {"mean": 2.143, "standard_error": 0.011, "cells": 6}, "formation_energy_ev_per_atom": {"mean": -3.523, "standard_error": 0.01, "cells": 6}, "reuss_lower_bound_on_youngs_modulus_gpa": 97.76, "neighbours": {"Al": {"O": {"number": 4.326, "median_distance_angstrom": 1.78}}, "Hf": {"O": {"number": 6.152, "median_distance_angstrom": 2.092}}, "La": {"O": {"number": 7.333, "median_distance_angstrom": 2.513}}, "O": {"Al": {"number": 0.518, "median_distance_angstrom": 1.78}, "Hf": {"number": 1.057, "median_distance_angstrom": 2.092}, "La": {"number": 1.26, "median_distance_angstrom": 2.513}, "Si": {"number": 0.445, "median_distance_angstrom": 1.637}}, "Si": {"O": {"number": 4.071, "median_distance_angstrom": 1.637}}}, "spectrum": {"note": "Near and below the gap it includes the defect states that so fast a quench leaves.", "photon_energy_ev": [4.9, 5.4, 5.9, 6.4, 6.9, 7.4, 7.9, 8.4, 8.9], "epsilon_2": [0.0, 0.001, 0.038, 0.35, 1.245, 2.358, 3.115, 3.489, 3.844]}, "notes_on_the_results": {"remarks": ["HSE06's highest filled and lowest empty levels at Γ, which may be a defect's, lie 5.46, 5.36, 5.46, 5.60 eV apart in the cells. It puts the six levels on each side of the gap 1.23 eV further apart, on average, than r²SCAN does.", "Tauc's line is fitted to the cells' mean r²SCAN spectrum of independent electrons, raised by that much, where α is 30,000 to 200,000 cm⁻¹. α first reaches 10,000 cm⁻¹ at 6.05 eV and 100,000 cm⁻¹ at 6.65 eV.", "The cells' own indices are 1.898, 1.885, 1.875, 1.939, and those cells' mean density is 6.069 g/cm³."]}, "run_times": ["melt and quench on the learned potential PET-MAD-S 1.6 (with VASP's single points, to correct its pressure), 6 runs (99 to 104 atoms): 7,572 to 10,448 s each on 4 vCPUs (AMD EPYC).", "r²SCAN+rVV10 relaxation in VASP, 6 runs (99 to 104 atoms): 386 to 791 s each on 16 vCPUs (AMD EPYC).", "r²SCAN response to a field in VASP, 4 runs (99 to 104 atoms): 2,423 to 3,012 s each on 16 vCPUs (AMD EPYC).", "r²SCAN+rVV10 force constants in VASP, 4 runs (99 to 104 atoms): 949 to 1,800 s each on 16 vCPUs (AMD EPYC, Intel Xeon).", "r²SCAN+rVV10 elastic constants in VASP, 6 runs (99 to 104 atoms): 1,195 to 4,028 s each on 16 vCPUs (AMD EPYC).", "HSE06 levels in VASP, 4 runs (99 to 104 atoms): 286 to 540 s each on 16 vCPUs (AMD EPYC).", "r²SCAN optical spectrum in VASP, 4 runs (99 to 104 atoms): 640 to 1,458 s each on 16 vCPUs (AMD EPYC, Intel Xeon)."]}